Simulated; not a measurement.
{"formula": "CrRu5", "space_group": "Cm", "property": "Mössbauer parameters", "of": {"nucleus": "99Ru"}, "method": {"name": "r²SCAN", "program": "dft", "known_error": "In our tests its isomer shifts missed 11 measured ones by 0.06 mm/s on average, of a range of 1.9."}, "notes": ["The parameters are for atoms at rest. Velocities are for the γ ray of 89.4 keV. The coupling is eQVzz, for the excited level's tabulated quadrupole moment Q of +231 mb (Stone, IAEA, INDC(NDS)-0833, 2021). A site's number counts its element's sites in the structure's order.", "The hyperfine field rests on the calculated magnetic order, leaves out its orbital and dipolar parts, which can be as large, and isn't given as a value. In our tests on two oxides, with parallel spins, it was 0.9 and 2.9 times the measured one.", "The isomer shift is against Ru metal, from the density at the nucleus by a straight line that is fitted to the measured shifts of 11 sites. Four of those are complex ions, which we calculated in salts of our own choice. We haven't compared this nucleus's calculated couplings with measured ones.", "The gradients are those of the magnetic state, whose order, uneven filling of the orbitals or slight distortion can give a site a gradient or an asymmetry that the structure's symmetry forbids.", "Where the asymmetry is near 1, the signs and Vzz's axis say little.", "The remaining notes are on the crystal's structure and ground state.", "r²SCAN puts the magnetic metals Cr, Fe and Co too low in energy beside many of their compounds, so one that has been made can seem unstable, most of all where that element is among its competing phases.", "r²SCAN can give a metal moments that are too large, or that the real one lacks, and can choose the wrong order."], "caution": "The crystal's structure or ground state is in some doubt; see the notes after the results.", "values": {"sites": {"Ru1": {"isomer_shift_mm_per_s": 0.06, "quadrupole_coupling_mm_per_s": -0.11, "Vzz_1e21_V_per_m2": -1.41, "asymmetry": 0.12, "Vzz_axis": "at 30° to its shortest bond (to Ru)", "contact_hyperfine_field_T": null}, "Ru2": {"isomer_shift_mm_per_s": 0.06, "quadrupole_coupling_mm_per_s": 0.1, "Vzz_1e21_V_per_m2": 1.36, "asymmetry": 0.84, "Vzz_axis": "at 55° to its shortest bond (to Ru)", "contact_hyperfine_field_T": null}, "Ru3": {"isomer_shift_mm_per_s": 0.06, "quadrupole_coupling_mm_per_s": -0.05, "Vzz_1e21_V_per_m2": -0.66, "asymmetry": 0.66, "Vzz_axis": "at 41° to its shortest bond (to Ru)", "contact_hyperfine_field_T": null}, "Ru4": {"isomer_shift_mm_per_s": 0.05, "quadrupole_coupling_mm_per_s": 0.1, "Vzz_1e21_V_per_m2": 1.3, "asymmetry": 0.79, "Vzz_axis": "at 71° to its shortest bond (to Ru)", "contact_hyperfine_field_T": null}, "Ru5": {"isomer_shift_mm_per_s": 0.07, "quadrupole_coupling_mm_per_s": -0.06, "Vzz_1e21_V_per_m2": -0.75, "asymmetry": 0.88, "Vzz_axis": "at 43° to its shortest bond (to Cr)", "contact_hyperfine_field_T": null}}, "mean_isomer_shift_mm_per_s": 0.06}, "structure": {"cell": {"a": 9.705, "b": 2.697, "c": 6.32, "beta": 103.68}, "sites": [["Cr", "2a", 0, 0, 0], ["Ru", "2a", 0.0582, 0, 0.6148], ["Ru", "2a", 0.3352, 0, 0.6691], ["Ru", "2a", 0.3892, 0, 0.2797], ["Ru", "2a", 0.6677, 0, 0.3334], ["Ru", "2a", 0.7259, 0, 0.9464]], "relaxed_in": "r²SCAN", "starting_structure": "a calculated one from the Alexandria database"}, "ground_state": {"method": "r²SCAN", "program": "dft", "energy_above_hull_meV_per_atom": 34, "magnetic_order": "antiferromagnetic"}, "notes_on_the_results": {"notes": ["At Ru1, a coarser mesh of k-points changes the quadrupole coupling by 0.01 mm/s.", "At Ru1 the calculation gives a contact hyperfine field of size 1.7 T.", "At Ru2, a coarser mesh of k-points changes the quadrupole coupling by 0.01 mm/s.", "At Ru2 the calculation gives a contact hyperfine field of size 0.5 T.", "At Ru3, a coarser mesh of k-points changes the quadrupole coupling by 0.01 mm/s.", "At Ru3 the calculation gives a contact hyperfine field of size 1.1 T.", "At Ru4, a coarser mesh of k-points changes the quadrupole coupling by 0.01 mm/s.", "At Ru4 the calculation gives a contact hyperfine field of size 0.6 T.", "At Ru5, a coarser mesh of k-points changes the quadrupole coupling by 0.01 mm/s.", "At Ru5 the calculation gives a contact hyperfine field of size 1.2 T.", "By Löwdin's projections, Ru1's d orbitals hold 7.20 electrons, and dxy + dx²−y² − (dxz + dyz)/2 − dz² is −0.01, with z along the axis of Vzz; Ru2's d orbitals hold 7.21 electrons, and dxy + dx²−y² − (dxz + dyz)/2 − dz² is −0.01, with z along the axis of Vzz; Ru4's d orbitals hold 7.21 electrons, and dxy + dx²−y² − (dxz + dyz)/2 − dz² is −0.01, with z along the axis of Vzz. These counts move charge from anions to cations, so they compare only between sites with like neighbours, and to about 0.03 electron. A positive imbalance makes Vzz more positive, but uneven p orbitals, which aren't counted, often outweigh it.", "The remaining notes are on the crystal's structure and ground state.", "In its magnetic order, a distortion strains the crystal by up to 0.2% and shifts atoms by up to 0.02 Å, which is averaged out in the structure that is given."]}, "run_times": {"this_property": ["r²SCAN single point with electric field gradients, 2 runs (12 atoms, spin-polarised): 2.4 min (594 k-points) and 3.1 min (1,248 k-points) on 16 vCPUs (AMD EPYC).", "r²SCAN single point (12 atoms, 600 k-points, spin-polarised): 1.9 min on 16 vCPUs (AMD EPYC).", "Together these used 2.0 vCPU-hours."]}}